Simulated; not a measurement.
{"formula": "ZrTiIr2", "space_group": "Cmcm", "property": "Mössbauer parameters", "of": {"nucleus": "193Ir"}, "method": {"name": "r²SCAN", "program": "dft", "known_error": "These runs use's own PAW data, which differ from the ground state's."}, "notes": ["Spin–orbit coupling is left out, which can move the gradients at and beside Ir. In our tests it moved some heavy elements' by next to nothing, and Bi's in Bi₂Se₃ by over half."], "structure": {"cell": {"a": 3.181, "b": 19.204, "c": 4.366}, "sites": [["Zr", "4c", 0, 0.1927, 0.25], ["Ti", "4c", 0, 0.9431, 0.25], ["Ir", "4c", 0, 0.3375, 0.25], ["Ir", "4c", 0, 0.5542, 0.25]], "relaxed_in": "r²SCAN", "starting_structure": "a guess, made by putting other elements into another crystal's structure, and relaxing or resizing it with learned potentials"}, "values": {"sites": {"Ir1": {"isomer_shift_mm_per_s": 2.04, "quadrupole_splitting_mm_per_s": 3.35, "Vzz_1e21_V_per_m2": 21.7, "asymmetry": 0.02, "Vzz_axis": "along a"}, "Ir2": {"isomer_shift_mm_per_s": 1.02, "quadrupole_splitting_mm_per_s": 2.6, "Vzz_1e21_V_per_m2": 16.4, "asymmetry": 0.39, "Vzz_axis": "along a"}}, "mean_isomer_shift_mm_per_s": 1.53}, "ground_state": {"method": "r²SCAN", "program": "dft", "energy_above_hull_meV_per_atom": 0, "magnetic_order": "none"}, "notes_on_the_results": {"notes": ["The parameters are for atoms at rest. Velocities are for the γ ray of 73 keV. The splitting has the sign of eQVzz, for the ground level's tabulated quadrupole moment Q of +751 mb (Stone, IAEA, INDC(NDS)-0833, 2021). A site's number counts its element's sites in the structure's order.", "By Löwdin's projections in the DFT code, Ir1's d orbitals hold 7.99 electrons, and dxy + dx²−y² − (dxz + dyz)/2 − dz² is 0.00, with z along the axis of Vzz; Ir2's d orbitals hold 8.00 electrons, and dxy + dx²−y² − (dxz + dyz)/2 − dz² is −0.01, with z along the axis of Vzz. These counts move charge from anions to cations, so they compare only between sites with like neighbours, and to about 0.03 electron. A positive imbalance makes Vzz more positive, but uneven p orbitals, which aren't counted, often outweigh it.", "The isomer shift is against Ir metal, from the density at the nucleus by a straight line that is fitted to the measured shifts of 7 sites. So few sites make the known error itself unsure, and five of them are complex ions, which we calculated in salts of our own choice."]}, "run_times": {"this_property": ["r²SCAN single point with electric field gradients (8 atoms, 3,600 k-points): 3.5 min on 4 vCPUs (Intel Xeon).", "r²SCAN single point with electric field gradients on a coarser k-mesh as a check (8 atoms, 1,440 k-points): 19 s on 4 vCPUs (AMD EPYC).", "r²SCAN single point (8 atoms, 630 k-points): 34 s on 4 vCPUs (AMD EPYC).", "Together these used 18 vCPU-minutes."]}}